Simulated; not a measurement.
{"formula": "VCo2Zn", "space_group": "Fm-3m", "property": "orbital make-up of the electronic states", "method": {"name": "r²SCAN, with Löwdin's projections of the states", "program": "our DFT code", "known_error": "In our tests on 61 crystals, our DFT code and VASP agreed within 0.05 eV on a centre and 1 point on a share nine times in ten, but another choice of orbitals often changes a share by 10 to 60% of itself, and typically moves a centre by 0.1 eV, or by 0.3 for an early metal's d and 0.7 for a metal's p."}, "notes": ["Our DFT code projects the states on free atoms' orbitals, made orthogonal by Löwdin's method, and our own script averages over energy, so counts and shares are approximate.", "A shell's centre is the mean energy of the middle 80% of its filled states, over all its element's atoms, and its marks are the means around their 10% and 90% points. Its count includes its share of the bonds, so a formally empty shell has one too.", "In our tests against measurement (in arXiv:1505.05245 and arXiv:2007.11150), r²SCAN put the d states of Zn and Cd 1.6 to 3.2 eV too high.", "Energies are from the Fermi level, and states are counted down to −12 eV, or −17 for V 3d and Zn 3d. A shell may have gaps between its marks, so its centre is a mean and needn't be a level. Weight in a distant band can pull a mark far out, and the centre too.", "Densities of states are of both spins, and are converged to about 5%, except beside narrow peaks and in dips. Those at the Fermi level are averaged over about 0.1 eV, so beside a steep edge they take in its tail.", "The rest of the states lies in shells that aren't named, such as most elements' outer s, or in no orbital, as between the atoms. Most metals' empty p shells aren't projected on, so their neighbours' counts and shares take in part of that weight.", "The remaining notes are on the crystal's structure and ground state.", "r²SCAN can give a metal moments that are too large, or that the real one lacks, and can choose the wrong order."], "caution": "The crystal's structure or ground state is in some doubt; see the notes after the results.", "values": {"filled_shells": {"V 3d": {"electrons_per_atom": 4.1, "centre_eV": -2.48, "lower_mark_eV": -4.9, "upper_mark_eV": -0.9}, "Co 3d": {"electrons_per_atom": 7.9, "centre_eV": -2.57, "lower_mark_eV": -4.3, "upper_mark_eV": -1.2}, "Zn 3d": {"electrons_per_atom": 9.9, "centre_eV": -7.49, "lower_mark_eV": -7.7, "upper_mark_eV": -6.9}}, "states_at_the_fermi_level_per_eV_per_atom": 0.35, "mean_states_per_eV_per_atom_in_ranges_from_the_fermi_level": {"−1.5 to 0 eV": 0.7, "−0.3 to 0 eV": 0.29, "0 to 0.3 eV": 0.47, "0 to 1.5 eV": 1.31}, "shares_at_the_fermi_level_percent": {"Co 3d": 46, "V 3d": 39, "Zn 3d": 1, "the rest": 15}, "states_at_the_fermi_level_per_eV_per_atom_of_its_element": {"V 3d": 0.54, "Co 3d": 0.32, "Zn 3d": 0.013}}, "structure": {"cell": {"a": 5.713}, "sites": [["V", "4a", 0, 0, 0], ["Co", "8c", 0.25, 0.25, 0.25], ["Zn", "4b", 0.5, 0.5, 0.5]], "relaxed_in": "r²SCAN", "starting_structure": "a calculated one from the Materials Project"}, "ground_state": {"method": "r²SCAN", "program": "our DFT code", "energy_above_hull_meV_per_atom": 0, "magnetic_order": "antiferromagnetic"}, "notes_on_the_results": {"notes": ["Within 1.5 eV of the Fermi level the density of states, per eV and atom and averaged over about 0.1 eV, is highest (2.49) at +1.20 eV. It stays above half of that from +0.83 to +1.38 eV. Within 1.5 eV of the Fermi level it is lowest (0.27) at −0.20 eV.", "The remaining notes are on the crystal's structure and ground state.", "In its magnetic order, a distortion strains the crystal by up to 2.8%, which is averaged out in the structure that is given."]}, "run_times": {"this_property": ["Our DFT code, r²SCAN single point with density of states (8 atoms, 567 k-points, 3,072-point k-mesh for the density of states, spin-polarised): 29 s on 16 vCPUs (AMD EPYC)."]}}